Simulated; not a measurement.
{"series": "Responses to fields and strains: ZrO2 with n Ca on cation sites and n anion vacancies, in a cell of 32 formula units, as a (111) film at -2% strain", "what_changes": "the number n", "about": "These values are gathered from the members' own records, and the series may have further members that aren't given here. A pair of members is compared in the methods that have both. The methods disagree on it if two put it in opposite orders, each by more than any stated margin, and it's otherwise too close to tell if one is within that margin. Signs are counted likewise. A percentage is null where the mean size is within the margin. Agreement between methods doesn't show that they're right.", "quantities": [{"quantity": "the polar phase's static permittivity normal to the film", "methods_and_checks": ["DFT, for one domain at 0 K, from structures that the learned potential PET-MAD proposed. Each functional has its own relaxations. Against measurements, the static permittivity of stress-free cells in r²SCAN+rVV10 had errors of −31 to +145% (8 values) in HfO2 and its alloys and −11 to +27% (6 values) in ZrO2 and its alloys."], "members": [{"member": "n = 0 (Zr32O64)", "r²SCAN+rVV10": 25.0, "r²SCAN": 25.9, "PBEsol": 26.3, "LDA": 24.5}, {"member": "n = 1 (Zr31CaO63)", "r²SCAN+rVV10": 26.0, "r²SCAN": 26.9, "PBEsol": 27.4, "LDA": 25.6}, {"member": "n = 2 (Zr30Ca2O62)", "note": "No value in r²SCAN+rVV10. It relaxed to a structure nearer to the cubic phase."}], "agreement": {"margin": 0.3, "all methods": {"on_each_member's_sign": {"agree": 2, "disagree": 0}, "on_each_pair's_order": {"agree": 1, "disagree": 0}}, "r²SCAN against r²SCAN+rVV10": {"on_each_member's_sign": {"agree": 2, "disagree": 0}, "on_each_pair's_order": {"agree": 1, "disagree": 0}, "mean_difference": 0.9, "mean_absolute_difference_as_percent_of_the_mean_size": 3.5, "mean_absolute_difference_in_changes_between_members_as_percent_of_their_mean_size": 0.0}, "PBEsol against r²SCAN+rVV10": {"on_each_member's_sign": {"agree": 2, "disagree": 0}, "on_each_pair's_order": {"agree": 1, "disagree": 0}, "mean_difference": 1.35, "mean_absolute_difference_as_percent_of_the_mean_size": 5.3, "mean_absolute_difference_in_changes_between_members_as_percent_of_their_mean_size": 10.0}, "LDA against r²SCAN+rVV10": {"on_each_member's_sign": {"agree": 2, "disagree": 0}, "on_each_pair's_order": {"agree": 1, "disagree": 0}, "mean_difference": -0.45, "mean_absolute_difference_as_percent_of_the_mean_size": 1.8, "mean_absolute_difference_in_changes_between_members_as_percent_of_their_mean_size": 10.0}}}, {"quantity": "the polar phase's e33, in C/m²", "methods_and_checks": ["DFT, for one domain at 0 K, from structures that the learned potential PET-MAD proposed. Each functional has its own relaxations. Signs are for an axis along the polarisation, as counted from the fluorite structure. This quantity wasn't checked against measurements in HfO2 or ZrO2."], "members": [{"member": "n = 0 (Zr32O64)", "r²SCAN+rVV10": -2.21, "r²SCAN": -1.94, "PBEsol": -2.08, "LDA": -2.4}, {"member": "n = 1 (Zr31CaO63)", "r²SCAN+rVV10": -2.13, "r²SCAN": -1.81, "PBEsol": -1.98, "LDA": -2.41}, {"member": "n = 2 (Zr30Ca2O62)", "note": "No value in r²SCAN+rVV10. It relaxed to a structure nearer to the cubic phase."}], "agreement": {"margin": 0.015, "all methods": {"on_each_member's_sign": {"agree": 2, "disagree": 0}, "on_each_pair's_order": {"agree": 0, "disagree": 0, "too_close_to_tell": 1}}, "r²SCAN against r²SCAN+rVV10": {"on_each_member's_sign": {"agree": 2, "disagree": 0}, "on_each_pair's_order": {"agree": 1, "disagree": 0}, "mean_difference": 0.295, "mean_absolute_difference_as_percent_of_the_mean_size": 13.6, "mean_absolute_difference_in_changes_between_members_as_percent_of_their_mean_size": 62.5}, "PBEsol against r²SCAN+rVV10": {"on_each_member's_sign": {"agree": 2, "disagree": 0}, "on_each_pair's_order": {"agree": 1, "disagree": 0}, "mean_difference": 0.14, "mean_absolute_difference_as_percent_of_the_mean_size": 6.5, "mean_absolute_difference_in_changes_between_members_as_percent_of_their_mean_size": 25.0}, "LDA against r²SCAN+rVV10": {"on_each_member's_sign": {"agree": 2, "disagree": 0}, "on_each_pair's_order": {"agree": 0, "disagree": 0, "too_close_to_tell": 1}, "mean_difference": -0.235, "mean_absolute_difference_as_percent_of_the_mean_size": 10.8, "mean_absolute_difference_in_changes_between_members_as_percent_of_their_mean_size": 112.5}}}, {"quantity": "the polar phase's d33 with its plane clamped, in pm/V", "methods_and_checks": ["DFT, for one domain at 0 K, from structures that the learned potential PET-MAD proposed. Each functional has its own relaxations. Signs are for an axis along the polarisation, as counted from the fluorite structure. This quantity wasn't checked against measurements in HfO2 or ZrO2."], "members": [{"member": "n = 0 (Zr32O64)", "r²SCAN+rVV10": -3.53, "r²SCAN": -3.79, "PBEsol": -3.43, "LDA": -3.14}, {"member": "n = 1 (Zr31CaO63)", "r²SCAN+rVV10": -4.39, "r²SCAN": -4.68, "PBEsol": -4.31, "LDA": -4.04}, {"member": "n = 2 (Zr30Ca2O62)", "note": "No value in r²SCAN+rVV10. It relaxed to a structure nearer to the cubic phase."}], "agreement": {"margin": 0.05, "all methods": {"on_each_member's_sign": {"agree": 2, "disagree": 0}, "on_each_pair's_order": {"agree": 1, "disagree": 0}}, "r²SCAN against r²SCAN+rVV10": {"on_each_member's_sign": {"agree": 2, "disagree": 0}, "on_each_pair's_order": {"agree": 1, "disagree": 0}, "mean_difference": -0.275, "mean_absolute_difference_as_percent_of_the_mean_size": 6.9, "mean_absolute_difference_in_changes_between_members_as_percent_of_their_mean_size": 3.5}, "PBEsol against r²SCAN+rVV10": {"on_each_member's_sign": {"agree": 2, "disagree": 0}, "on_each_pair's_order": {"agree": 1, "disagree": 0}, "mean_difference": 0.09, "mean_absolute_difference_as_percent_of_the_mean_size": 2.3, "mean_absolute_difference_in_changes_between_members_as_percent_of_their_mean_size": 2.3}, "LDA against r²SCAN+rVV10": {"on_each_member's_sign": {"agree": 2, "disagree": 0}, "on_each_pair's_order": {"agree": 1, "disagree": 0}, "mean_difference": 0.37, "mean_absolute_difference_as_percent_of_the_mean_size": 9.3, "mean_absolute_difference_in_changes_between_members_as_percent_of_their_mean_size": 4.7}}}, {"quantity": "the tetragonal phase's static permittivity normal to the film, with its fourfold axis at about 55° to the film's normal", "methods_and_checks": ["DFT, for one domain at 0 K, from structures that the learned potential PET-MAD proposed. Each functional has its own relaxations. Against measurements, the static permittivity of stress-free cells in r²SCAN+rVV10 had errors of −31 to +145% (8 values) in HfO2 and its alloys and −11 to +27% (6 values) in ZrO2 and its alloys."], "members": [{"member": "n = 0 (Zr32O64)", "r²SCAN+rVV10": 66.5, "r²SCAN": 67.0, "PBEsol": 71.1, "LDA": 49.6}, {"member": "n = 1 (Zr31CaO63)", "note": "In r²SCAN the tetragonal cell has distorted with the cell's own period, and only 7% of the Hf and Zr that could have eight bonds keep them. That can halve its permittivity. The other methods are in a less distorted form.", "r²SCAN+rVV10": 58.3, "r²SCAN": 17.7, "PBEsol": 62.6, "LDA": 47.2}, {"member": "n = 2 (Zr30Ca2O62)", "note": "In every method the tetragonal cell has distorted with the cell's own period, and only 58% of the Hf and Zr that could have eight bonds keep them. That can halve its permittivity.", "r²SCAN+rVV10": 37.2, "r²SCAN": 40.0, "PBEsol": 40.8}], "agreement": {"margin": 0.5, "all methods": {"on_each_member's_sign": {"agree": 3, "disagree": 0}, "on_each_pair's_order": {"agree": 2, "disagree": 1}}, "r²SCAN against r²SCAN+rVV10": {"on_each_member's_sign": {"agree": 3, "disagree": 0}, "on_each_pair's_order": {"agree": 2, "disagree": 1}, "mean_difference": -12.4, "mean_absolute_difference_as_percent_of_the_mean_size": 27.1, "mean_absolute_difference_in_changes_between_members_as_percent_of_their_mean_size": 148.1}, "PBEsol against r²SCAN+rVV10": {"on_each_member's_sign": {"agree": 3, "disagree": 0}, "on_each_pair's_order": {"agree": 3, "disagree": 0}, "mean_difference": 4.17, "mean_absolute_difference_as_percent_of_the_mean_size": 7.7, "mean_absolute_difference_in_changes_between_members_as_percent_of_their_mean_size": 3.4}, "LDA against r²SCAN+rVV10": {"on_each_member's_sign": {"agree": 2, "disagree": 0}, "on_each_pair's_order": {"agree": 1, "disagree": 0}, "mean_difference": -14.0, "mean_absolute_difference_as_percent_of_the_mean_size": 22.4, "mean_absolute_difference_in_changes_between_members_as_percent_of_their_mean_size": 70.7}}}]}